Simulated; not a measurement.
{"formula": "FrBi2F7", "space_group": "Cmmm", "property": "relaxed structure and formation energy", "method": {"name": "r²SCAN", "program": "dft", "known_error": "On oxides and halides in our tests, it missed measured formation enthalpies by 0.07 eV per atom and volumes by 1% on average."}, "notes": ["A learned potential took the relaxation's first steps, and DFT finished it. No distortion of lower symmetry was looked for, except any that an order of spins or orbitals brings, so the crystal may be unstable against one.", "The values with spin–orbit coupling rest on a further run, with no atom moved. All the others leave it out. In our tests on four compounds of Pb, formation energies lay 0.12 eV per atom below measured enthalpies on average without the coupling, and 0.03 below with it.", "The hull is built from a list of measured and predicted phases of these elements, in the same method. Most of those were relaxed by a learned potential and then loosely by DFT, which in a few left the potential's cell as it was.", "A label such as F1 counts that element's sites, in the structure's order.", "The formation energy is relative to bcc Fr (a calculated form, as the solid has never been made), rhombohedral Bi and F₂ molecules.", "Nearly all the compounds of Fr from which the hull is built are copies of like elements' compounds, so a missing competing phase is likelier than usual.", "Francium has no stable isotope, so this crystal is radioactive.", "Without spin–orbit coupling, the gap in r²SCAN of a compound of Pb, Bi or Po can be far wider than the real one, as it is in PbTe and Bi₂Te₃.", "With spin–orbit coupling a gap in r²SCAN is usually too narrow, so it needn't be nearer the real one than the gap without."], "values": {"formation_energy_eV_per_atom": -2.681, "energy_above_hull_meV_per_atom": 12, "band_gap_eV": 4.16, "gap_is_direct": false, "least_direct_gap_eV": 4.18, "density_g_per_cm3": 6.46, "volume_Å3_per_atom": 19.91, "magnetic_order": "none", "formation_energy_with_spin_orbit_eV_per_atom": -2.559, "band_gap_with_spin_orbit_eV": 3.16, "least_direct_gap_with_spin_orbit_eV": 3.23, "dimensions_of_bonding": 3, "is_polar": false, "nearest_neighbours_Å": {"Bi–F": 2.29, "Fr–F": 3.2}, "neighbours": {"Fr": "10 F (8 at 3.20 and 2 at 3.50 Å)", "Bi": "7 F (2 at 2.29, 1 at 2.31 and 4 at 2.34 Å) [BiF₇ pentagonal bipyramid]", "F1": "2 Bi at 2.31 Å (180° apart)", "F2": "2 Bi at 2.29 Å (171° apart) and 1 Fr at 3.50 Å", "F3": "2 Bi at 2.34 Å (113° apart) and 2 Fr at 3.20 Å"}, "shortest_distances_of_other_pairs_Å": {"Bi–Bi": 3.89}, "lowest_mixture_of_other_formulas": [{"formula": "FrBi3F10", "space_group": "Fm-3m", "share_of_atoms": 0.84, "formation_energy_eV_per_atom": -2.677, "structure_is_by_analogy": true}, {"formula": "Fr2BiF5", "space_group": "Pnma", "share_of_atoms": 0.16, "formation_energy_eV_per_atom": -2.763, "structure_is_by_analogy": true}], "energy_above_that_mixture_meV_per_atom": 10}, "structure": {"cell": {"a": 7.283, "b": 11.992, "c": 4.559}, "sites": [["Fr", "2a", 0, 0, 0], ["Bi", "4j", 0, 0.3075, 0.5], ["F", "2c", 0.5, 0, 0.5], ["F", "4i", 0, 0.292, 0], ["F", "8q", 0.1868, 0.1487, 0.5]], "relaxed_in": "r²SCAN", "before_relaxation": {"source": "a guess, made by putting other elements into another crystal's structure, with its cell estimated from like compounds, by learned potentials and a fit to DFT's volumes", "space_group": "Cmmm", "cell": {"a": 7.34, "b": 11.97, "c": 4.573}, "sites": [["Fr", "2a", 0, 0, 0], ["Bi", "4j", 0, 0.3069, 0.5], ["F", "2c", 0.5, 0, 0.5], ["F", "4i", 0, 0.2885, 0], ["F", "8q", 0.1867, 0.1468, 0.5]]}}, "notes_on_the_results": {"notes": ["Through its 7 F, Bi shares edges with 2 Bi, and corners with 3 Bi. That count leaves out Fr.", "The crystal lies 12 meV per atom above another structure of this formula, one built by analogy with a form of CsSb₂F₇, in space group C2/c. That structure has a formation energy of −2.693 eV per atom and 17.9 Å³ per atom, and is listed with 20 atoms in its primitive cell. On its own mesh of k-points, that structure's gap is 5.5 eV in r²SCAN.", "The relaxed crystal is itself among the listed phases, one built by analogy with a form of CsBi₂F₇.", "No moments survive from a start with parallel spins.", "The band gap is indirect, from the zone-boundary point k = (0, 0, 0.5) to a point near k = (0, 0.44, 0.5). At their nearest, the two edges' k-points lie 0.23 Å⁻¹ apart. The least direct gap lies at the zone-boundary point k = (0, 0, 0.5). Here k is in the reciprocal axes of the conventional cell."]}, "run_times": {"relaxation_and_ground_state": ["The learned potential PET-MAD, first guess at the structure, which DFT may not use (10 atoms): 14 s on 4 vCPUs (AMD EPYC).", "r²SCAN single point, 3 runs (10 atoms): from 16 s (45 k-points) to 33 s (48 k-points, spin-polarised) on 4 vCPUs (Intel Xeon), summing to 68 s.", "r²SCAN relaxation (10 atoms, 48 k-points, 6 steps): 75 s on 4 vCPUs (Intel Xeon).", "r²SCAN single point with band energies, 2 runs (10 atoms, 48 k-points): 21 s (bands at 19 k-points) and 31 s (bands at 73 k-points) on 4 vCPUs (Intel Xeon).", "r²SCAN+SOC single point with band energies, 2 runs (10 atoms, 45 k-points): 20 s (bands at 10 k-points) and 2.1 min (with a search for the band edges over many further k-points) on 16 vCPUs.", "Together these used 53 vCPU-minutes."]}}